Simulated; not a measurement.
{"formula": "In2MoO6", "space_group": "P4_2/mnm", "property": "point defect", "of": {"defect": "interstitial Mo"}, "method": {"name": "HSE06 supercell at one k-point, with the atoms held where r²SCAN left them after a search in PBEsol, and corrected for its size", "program": "VASP 6.6.1, with our DFT code for the band gap and the permittivities, and pydefect 0.10.1 for the correction"}, "notes": ["Charges from +6 to +2 were calculated, in a supercell of 72 atoms whose images lie 9.6 Å apart. There, at one mean-value k-point, away from Γ, VASP relaxed 18 defect structures with PBEsol, and then, with r²SCAN, the best at each charge that the defect held. A relaxation stops, often at its first step in the second functional, once it is predicted to gain under 4 meV more in the first or 8 meV in the second, and that gain is counted. One that runs out of steps may have up to 50 meV left. The size correction (after Kumagai and Oba) uses a static permittivity of 38 to 40 by axis.", "Each charge's spin was chosen at a k-point that splits degenerate levels, and in PBEsol unless another came close there, so a higher one may be the true one. Only its likeliest places were calculated, so a lower one may have been missed. Only the nearest neighbours are listed, so longer bonds may be left out.", "The remaining notes are on the crystal's structure and ground state.", "The gap in r²SCAN is typically 20 to 30% too narrow, by our tests."], "caution": "Some of these results are doubtful; see the notes after them.", "values": {"host_band_gap_eV": 2.32, "stable_charges": null, "transition_levels": [{"charges": "+6/+5", "above_valence_band_eV": 1.73, "below_conduction_band_eV": 0.59}, {"charges": "+5/+4", "above_valence_band_eV": null, "below_conduction_band_eV": null}, {"charges": "+4/+3", "above_valence_band_eV": null, "below_conduction_band_eV": null}, {"charges": "+3/+2", "above_valence_band_eV": null, "below_conduction_band_eV": null}, {"charges": "+2/+1", "above_valence_band_eV": null, "below_conduction_band_eV": null}, {"charges": "+1/0", "above_valence_band_eV": null, "below_conduction_band_eV": null}]}, "structure": {"cell": {"a": 4.815, "c": 9.549}, "sites": [["In", "4e", 0, 0, 0.3354], ["Mo", "2a", 0, 0, 0], ["O", "4f", 0.2827, 0.2827, 0], ["O", "8j", 0.3118, 0.3118, 0.3505]], "relaxed_in": "r²SCAN", "starting_structure": "a calculated one from the Alexandria database"}, "ground_state": {"method": "r²SCAN", "program": "our DFT code", "energy_above_hull_meV_per_atom": 79, "magnetic_order": "none"}, "notes_on_the_results": {"notes": ["VASP then ran HSE06 on two of the defect's structures and on the perfect cell, with the atoms held. Those are the states that were stable in r²SCAN or might become so, with any other spin that lay lowest in PBEsol but that neither of the two could hold, and the hybrid hasn't tested any other charge. The valence-band top is the perfect cell's highest level, moved by r²SCAN's step from its k-point to the true top, and the gap of 2.3 eV is HSE06's by our DFT code.", "As the Fermi level rises through the gap, the defect's charge seems to go from +6 to +5, then +4, then +3, then +2, then +1, then 0. (+6/+5) lies 1.73 eV above the valence-band top and 0.59 eV below the conduction-band bottom. (+5/+4) isn't settled: at a charge of +4, a further electron may well be held like the one before it, but this method can't show by how much. (+4/+3) isn't settled: at a charge of +4, a further electron may well be held like the one before it, but this method can't show by how much. (+3/+2) isn't settled: at a charge of +3, a further electron may well be held like the one before it, but this method can't show by how much. (+2/+1) isn't settled: at a charge of +2, a further electron may well be held like the one before it, but this method can't show by how much. (+1/0) isn't settled: at a charge of +1, a further electron may well be held like the one before it, but this method can't show by how much. It isn't known whether the defect can turn negative.", "Counting from the valence-band top, the study from r²SCAN's energies, in the same gap, has (+6/+5) at 1.59 eV; (+5/+4) not settled; (+4/+3) not settled; (+3/+2) not settled; (+2/+1) not settled; (+1/0) not settled. That study's energy at a charge of +5 isn't plain r²SCAN's, whose self-interaction tends to spread a carrier. The trapped electron's energy is taken from its orbital, as calculated in the same structure without that carrier. Not all of that study's levels are settled.", "At a charge of +5, with one unpaired electron and 82% of the atoms' spin on one Mo, it has 5 O at 1.81 to 1.98 Å, and one In atom has moved 1.0 Å away from it. At a charge of +6, it has 5 O at 1.81 to 1.97 Å, and one In atom has moved 1.0 Å away from it.", "At a charge of +6, HSE06 leaves a force of 1.2 eV/Å, net of any in the perfect cell, on an atom, so that state might gain up to some tenths of an eV by relaxing. With self-interaction taken out, the study in r²SCAN traps an electron 0.72 eV from the conduction-band bottom, at a charge of +5. Methods can differ by half an eV or more on such a carrier, even on one structure.", "Where Mo has a partly filled d or f shell, its levels are less sure, since its structures and spins come from semilocal functionals, and a hybrid too can misplace such a shell. At a charge of +6 the correction for the cell's size is 3.0 eV. It takes the charge as a point, and hasn't been tested here at so high a charge, so what rests on that state is less sure than usual."], "on_the_method": {"known_error": "This sort of defect wasn't checked systematically, but donors' levels deeper than 0.1 eV were 0.3 eV from measured ones on average, and anion vacancies' 0.5 eV."}}, "run_times": {"this_property": ["Our DFT code, r²SCAN single point (18 atoms, 75 k-points): 8 s on 4 vCPUs (Intel Xeon 6975P-C).", "Our DFT code, HSE06 single point (18 atoms, 64 k-points): 39 s on 16 vCPUs (AMD EPYC).", "Our DFT code, r²SCAN single point with band energies (18 atoms, 108 k-points, bands at 4 k-points): 12 s on 4 vCPUs (AMD EPYC).", "Our DFT code, r²SCAN DFPT Γ-point phonons, permittivity and Born charges with their ground state (18 atoms, 100 k-points, further k-points of its own for the field's response): 76 s on 16 vCPUs (AMD EPYC).", "pydefect, finite-size charge corrections, 37 runs: 2 to 6 s each on 4 vCPUs, summing to 1.8 min.", "Its runs, timed or not, include those on the perfect crystal, and the semilocal search for the defect's structures."]}}